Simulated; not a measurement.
{"film": "amorphous In–Zn oxide (In:Zn = 1:3)", "defect": "one added H", "series": "Added H atoms in amorphous In–Zn oxide (In:Zn = 1:3), from site to site", "method": "Plane-wave PAW DFT in our DFT code, at the one k-point (¼, ¼, ¼) and at the film's own fixed lattice. r²SCAN found the structures, with the middle of a smooth cutoff at 330 eV in the searches and then at 540 eV. HSE06, DD-PBE0 and HISS are single points at those structures, at 510 eV. DD-PBE0 has 1/ε∞ = 0.252 of exact exchange, by the film's calculated ε∞, and HISS is a double range-separated hybrid. An even number of electrons was relaxed without spin, and then tested for a lower magnetic state in r²SCAN, but in the hybrids only at saddles with a narrow gap. \"HSE06, relaxed\" is no single point, but has each structure converged again in HSE06. At each charge DFT relaxed starting structures about the site, and for a full shell that stayed there a learned potential proposed more. The lowest form at the site was taken, which needn't be the lowest in the cell. Where hops were searched, it then settled, step by step, into any lower minimum that it reaches with its electrons kept, either over less than 0.2 eV or, if that minimum is no hop away, by a way no higher than its lowest hop. Values are for the settled form unless they say otherwise. H was searched throughout one sphere, of radius 3.5 Å about an O, so its forms lie at different places. At +1 it's a hydroxyl. At −1 it was searched as H⁻ on metal, and separately as a hydroxyl beside two electrons that metals trap within 4.2 Å of the H, and a level takes the lower of those in each method unless it says otherwise. That second search mostly began by drawing two metals together as the O between them made way. It had no learned potential, hops or settling, so how fast its form arises is unknown, and charge 0 wasn't started from it. A hop moves an O or H by over 1.5 Å to another site, or changes what an H is bonded to. It keeps any trapped electrons at every minimum and saddle on its way, and in r²SCAN has a barrier back of at least 0.15 eV. Its barrier is r²SCAN's highest saddle over the start, with no zero-point energy or correction for images. Where it has several, those within 0.1 eV of that one were tested too, and some lower ones, as where its prefactor is large. Its rate adds the waiting time over any of them that lengthens the wait by a quarter or more in some method. An untested one may still be the slowest. A rate is along that one way, and counts no time in any minimum but the start. A hop's end may fall further. A single hop may be undone, so these aren't the activation energies of diffusion. Climbing-image nudged elastic bands (NEBs) ran towards the likeliest neighbouring minima. A saddle was sought at each hump, and any that converged was relaxed down both sides, until saddles, or NEBs with no hump, joined the two ends, or a few rounds had run. The lowest hops found are given, with each sort of end in turn. Rates are from harmonic transition-state theory with quantum modes and no thermal expansion, times Skodje and Truhlar's tunnelling factor for a parabolic barrier. A prefactor is one saddle's rate divided by exp(−barrier/kT), so it includes the zero-point energy, which the barrier leaves out. Every method's rate has r²SCAN's prefactor, in which any other mode within 15 cm⁻¹ of zero counts as 15. The modes are the whole cell's, at the lower cutoff. Structures and charges are r²SCAN's. In, Ga and Zn count as bonded to O within 2.65, 2.35 and 2.5 Å, and to H within 2.45, 2.2 and 2.25. A bond to O is broken or made if it passes that by 0.15 Å on both sides. Coordinates are in Å from the O, the vacant site, the H or the middle of two H.", "film's_making": "The film is modelled by 7 cubic, periodic and stoichiometric cells of 153 atoms, with no surface and no hydrogen of their own. A learned potential cooled each from a melt, at 30 K/ps from 1,900 to 700 K, at no pressure. Most compositions were cooled more slowly, but those like this one then tend to crystallise. 3 more of this film's cells were dropped for beginning to crystallise. r²SCAN relaxed the cells to zero pressure, though a cube keeps a shear stress of about 1 GPa, and aged them: it put a vacancy (neutral, and +2) or a proton at each O, or a hydride beside each metal atom, relaxed, undid that and relaxed again, and kept any form that was over 0.04 eV lower with no O–O or metal–metal bond. A wider search can still find lower ones. A sputtered or ALD film isn't made so, and its structure may differ.", "known_errors": "At 34 sites r²SCAN's search was repeated with twice the effort and another seed. Of their 50 lowest barriers, 37 stayed within 0.05 eV. The rest moved by a median of 24%, and three several-fold, mostly as the defect began in another form. At the full cutoff and with opposite finite differences, 12 hops' r²SCAN prefactors moved by 0.08 of a decade (root mean square; 20%), but the harmonic approximation itself wasn't tested. Converged again in cells eight times as large, in r²SCAN at the lower cutoff, 61 barriers moved by 0.10 eV (root mean square; 12% of their mean), and most where the defect rearranges the film widely. Nine more had saddles whose filled level lay over r²SCAN's conduction edge or within 0.3 eV of it, and at least four of those ionised. Even with their electrons kept at the defect, the nine fell by 25% on average (17% in HSE06 at those structures), and two by over 75%. At the same structures, 31 r²SCAN barriers differed in VASP by 0.05 eV (root mean square; 6%). Against the RPA at the same structures, 36 barriers of defects with H were on average 12% lower in r²SCAN, and 7 to 8% in HSE06 and DD-PBE0, while HISS's scattered by 12%. For 24 of bare vacancies, the root mean square difference was 5% in HSE06 and DD-PBE0, 10% in r²SCAN and 14% in HISS. ", "lab_check": "We found no measurement of single hops in a film, or of H⁻'s, so only H⁺'s long-range diffusion was tested. For H⁺ in crystalline In₂O₃, HSE06's diffusivity at 450 °C was 6 times the measured one, within our bar of 30 times, but its activation energy was 44% (0.21 eV) too high, which misses our bar of 25%. In amorphous InGaZnO₄, HSE06's diffusivity (a geometric mean of eight cells) was off from four measured ones by a factor of 12 (from the logarithms' root mean square), within the bar of 30, being about 12 times too low at 100 °C and 19 times too high at 400. Its activation energy was 54% (0.44 eV) over the slope through those four, which misses the bar of 25%, and the other methods' were 46 to 68% over. The search was widened after the first comparison, in which HSE06 had a factor of 14 and 61%. The four are from one study, by way of a later paper's figure, of films rich in H whose ratio we took to be 1:1:1, and don't lie on one line: deuterium's slope up to 200 °C is 0.89 eV, and H's from 300 °C is 1.29. In crystalline ZnO, where we set no bar as measured slopes disagree, HSE06's diffusivity at 300 °C was about 85 times two measured ones, which traps may lower. Models of films' anneals and transistors' drift that were built on like calculations have missed their tests against measurements.", "cell": {"atoms": "In18 Zn54 O81", "side_Å": 12.36, "film's_density_g/cm³": 6.03}, "site": "cell 4, site 77, an O that was chosen at random, apart from its cell's others", "charges": [{"charge": "+1", "start": {"hydrogen_is": "a hydroxyl", "hydrogen": [{"nearest_O_Å": 1.033, "next_O_Å": 1.47, "between_those_O_Å": 2.49, "nearest_O's_metals": "Zn at 1.99 Å (4 O), Zn at 1.99 Å (4 O), Zn at 1.99 Å (4 O)", "Bader_charge_e": 0.63}]}, "search": "22 relaxations at neighbouring places, 33 NEBs and 42 saddles", "hops": [{"hop": "the proton moves to another O", "saddles_on_the_way": 1, "H_moves_Å": [0.91], "film's_change": {"furthest_move": "O by 1.48 Å", "move_over_0.5_Å": "3 O and 1 Zn", "bonds_broken": "1 In–O and 3 Zn–O", "bonds_made": "4 Zn–O"}, "saddle": {"its_unstable_mode_moves_most": "O", "hydrogen": [{"nearest_O_Å": 0.99, "next_O_Å": 1.56, "between_those_O_Å": 2.54, "nearest_O's_metals": "Zn at 1.93 Å (6 O), In at 2.07 Å (5 O)", "Bader_charge_e": 0.62}], "moving_O's_metals": "Zn at 1.93 Å (6 O), In at 2.07 Å (5 O)", "atoms_within_3.5_Å_of_the_moving_O_xyz": "O 0.00 0.00 0.00; H 0.85 -0.13 -0.49; Zn -0.25 -0.54 1.83; In -1.22 1.49 -0.75; O 2.22 -0.02 -1.23; Zn 2.28 1.23 0.53; O -1.85 0.78 1.83; O -0.81 0.66 -2.73; O -1.69 -2.09 1.18; O 1.81 0.46 2.28; Zn 1.16 0.24 -2.88; Zn 1.91 -2.09 -1.42; O 0.08 2.99 -1.26; O -3.08 0.67 -0.94; Zn -1.21 -3.03 -0.40; In -3.23 -0.62 0.94; O 0.61 -2.07 2.68", "imaginary_wavenumber_cm⁻¹": 102}, "end": {"hydrogen_is": "a hydroxyl", "hydrogen": [{"nearest_O_Å": 0.988, "next_O_Å": 1.65, "between_those_O_Å": 2.64, "nearest_O's_metals": "Zn at 2.00 Å (5 O), In at 2.16 Å (5 O), Zn at 2.40 Å (5 O)", "Bader_charge_e": 0.59}]}, "end_over_the_start_eV": {"r²SCAN": 0.41, "HSE06": 0.48, "DD-PBE0": 0.49, "HISS": 0.65, "HSE06, relaxed": 0.48}, "barrier_eV": {"r²SCAN": 0.58, "HSE06": 0.63, "DD-PBE0": 0.63, "HISS": 0.73, "HSE06, relaxed": 0.63}, "barrier's_range_across_methods": {"eV": 0.15, "percent_of_their_mean": 24}, "zero-point_change_eV": -0.05, "rates": {"100 °C": {"prefactor_THz": 86.0, "log10_of_the_rate_per_second": {"r²SCAN": 6.2, "HSE06": 5.5, "DD-PBE0": 5.5, "HISS": 4.1, "HSE06, relaxed": 5.4}, "range_in_decades": 2.0, "H's_rate_over_D's": 0.8}, "250 °C": {"prefactor_THz": 84.0, "log10_of_the_rate_per_second": {"r²SCAN": 8.4, "HSE06": 7.9, "DD-PBE0": 7.9, "HISS": 6.9, "HSE06, relaxed": 7.8}, "range_in_decades": 1.5, "H's_rate_over_D's": 0.9}, "400 °C": {"prefactor_THz": 87.0, "log10_of_the_rate_per_second": {"r²SCAN": 9.6, "HSE06": 9.3, "DD-PBE0": 9.2, "HISS": 8.5, "HSE06, relaxed": 9.2}, "range_in_decades": 1.1, "H's_rate_over_D's": 0.9}}}, {"hop": "the proton moves to another O", "saddles_on_the_way": 7, "at_the_highest": "H turns on its O", "H_moves_Å": [1.76], "film's_change": {"furthest_move": "O by 1.83 Å", "move_over_0.5_Å": "5 O and 3 Zn", "bonds_broken": "1 In–O and 6 Zn–O", "bonds_made": "6 Zn–O"}, "saddle": {"its_unstable_mode_moves_most": "H", "hydrogen": [{"nearest_O_Å": 0.971, "next_O_Å": 2.2, "between_those_O_Å": 3.08, "nearest_O's_metals": "Zn at 2.09 Å (5 O), Zn at 2.14 Å (5 O), Zn at 2.18 Å (4 O)", "Bader_charge_e": 0.55}], "atoms_within_3.5_Å_of_the_moving_H_xyz": "H 0.00 0.00 0.00; O -0.37 -0.19 0.88; Zn 1.73 0.21 1.28; O 1.48 -0.39 -1.58; Zn -1.80 -0.17 -1.27; O -0.93 1.43 -1.71; O 1.80 1.81 0.32; Zn -1.35 -2.00 1.16; In 1.14 1.77 -1.78; Zn -0.62 1.21 2.48; Zn -1.35 2.70 -0.20; Zn 2.11 -2.13 -0.68; O 2.40 -1.56 1.15; O -2.09 -2.00 -1.11; Zn 0.49 -1.13 -3.01; O -2.25 1.99 1.39", "imaginary_wavenumber_cm⁻¹": 203}, "end": {"hydrogen_is": "a hydroxyl", "hydrogen": [{"nearest_O_Å": 0.996, "next_O_Å": 1.69, "between_those_O_Å": 2.68, "nearest_O's_metals": "Zn at 2.02 Å (4 O), Zn at 2.08 Å (5 O), In at 2.17 Å (5 O)", "Bader_charge_e": 0.59}]}, "end_over_the_start_eV": {"r²SCAN": 0.62, "HSE06": 0.62, "DD-PBE0": 0.62, "HISS": 0.65, "HSE06, relaxed": 0.62}, "barrier_eV": {"r²SCAN": 0.8, "HSE06": 0.83, "DD-PBE0": 0.83, "HISS": 0.87, "HSE06, relaxed": 0.83}, "barrier's_range_across_methods": {"eV": 0.06, "percent_of_their_mean": 8}, "zero-point_change_eV": -0.04, "other_saddles_that_slow_it": [{"over_r²SCAN's_highest_eV": {"r²SCAN": -0.02, "HSE06": -0.03, "DD-PBE0": -0.02, "HISS": 0.01}, "imaginary_wavenumber_cm⁻¹": 797, "zero-point_change_eV": -0.15, "prefactor_THz": {"100 °C": 4000.0, "250 °C": 1800.0, "400 °C": 1200.0}}, {"over_r²SCAN's_highest_eV": {"r²SCAN": -0.07, "HSE06": -0.06, "DD-PBE0": -0.06, "HISS": -0.08}, "imaginary_wavenumber_cm⁻¹": 128, "zero-point_change_eV": -0.03, "prefactor_THz": {"100 °C": 86.0, "250 °C": 110.0, "400 °C": 130.0}}, {"over_r²SCAN's_highest_eV": {"r²SCAN": -0.07, "HSE06": -0.06, "DD-PBE0": -0.06, "HISS": -0.07}, "imaginary_wavenumber_cm⁻¹": 80, "zero-point_change_eV": -0.03, "prefactor_THz": {"100 °C": 150.0, "250 °C": 200.0, "400 °C": 230.0}}, {"over_r²SCAN's_highest_eV": {"r²SCAN": -0.13, "HSE06": -0.13, "DD-PBE0": -0.13, "HISS": -0.17}, "imaginary_wavenumber_cm⁻¹": 58, "zero-point_change_eV": -0.01, "prefactor_THz": {"100 °C": 52.0, "250 °C": 67.0, "400 °C": 80.0}}], "rates": {"100 °C": {"prefactor_THz": 360.0, "log10_of_the_rate_per_second": {"r²SCAN": 3.4, "HSE06": 3.0, "DD-PBE0": 3.0, "HISS": 2.6, "HSE06, relaxed": 3.0}, "range_in_decades": 0.8, "H's_rate_over_D's": 0.9}, "250 °C": {"prefactor_THz": 420.0, "log10_of_the_rate_per_second": {"r²SCAN": 6.4, "HSE06": 6.1, "DD-PBE0": 6.1, "HISS": 5.9, "HSE06, relaxed": 6.1}, "range_in_decades": 0.6, "H's_rate_over_D's": 0.9}, "400 °C": {"prefactor_THz": 480.0, "log10_of_the_rate_per_second": {"r²SCAN": 8.1, "HSE06": 7.9, "DD-PBE0": 7.9, "HISS": 7.7, "HSE06, relaxed": 7.9}, "range_in_decades": 0.4, "H's_rate_over_D's": 0.9}}, "notes": ["Its rates, and H's over D's (in r²SCAN), count the other saddles given too, while the barrier and the prefactor beside them are those of r²SCAN's highest alone. A height over it is from single points at both saddles, as the search left them, with spin tested only at a narrow gap. Relaxed HSE06 takes HSE06's."]}, {"hop": "the proton moves to another O", "saddles_on_the_way": 5, "H_moves_Å": [3.59], "film's_change": {"furthest_move": "O by 1.75 Å", "move_over_0.5_Å": "5 O and 3 Zn", "bonds_broken": "1 In–O and 7 Zn–O", "bonds_made": "9 Zn–O"}, "saddle": {"its_unstable_mode_moves_most": "H", "hydrogen": [{"nearest_O_Å": 1.198, "next_O_Å": 1.3, "between_those_O_Å": 2.49, "nearest_O's_metals": "Zn at 1.97 Å (4 O), Zn at 2.02 Å (4 O), Zn at 2.27 Å (5 O), Zn at 2.34 Å (5 O)", "Bader_charge_e": 0.6}], "atoms_within_3.5_Å_of_the_moving_H_xyz": "H 0.00 0.00 0.00; O 0.60 -1.01 -0.23; O -0.44 1.17 0.39; Zn 2.06 0.25 -0.63; Zn -1.60 0.22 1.63; Zn 1.27 -0.97 1.94; O 2.21 0.71 1.25; Zn -1.76 1.89 -0.86; Zn 1.03 2.25 1.17; O -2.49 0.11 -1.22; Zn 0.38 -1.90 -2.03; O 1.47 1.93 -1.64; O -0.15 -0.01 2.97; Zn -2.32 -1.97 -0.68; Zn 0.31 1.18 -2.92; O -2.54 -1.47 1.26; Zn 0.78 -3.29 0.28; O 1.25 -0.54 -3.21", "imaginary_wavenumber_cm⁻¹": 1063}, "end": {"hydrogen_is": "a hydroxyl", "hydrogen": [{"nearest_O_Å": 0.972, "next_O_Å": 2.58, "between_those_O_Å": 3.43, "nearest_O's_metals": "Zn at 1.99 Å (4 O), Zn at 2.06 Å (4 O), Zn at 2.16 Å (4 O)", "Bader_charge_e": 0.56}]}, "end_over_the_start_eV": {"r²SCAN": 0.41, "HSE06": 0.42, "DD-PBE0": 0.42, "HISS": 0.43, "HSE06, relaxed": 0.42}, "barrier_eV": {"r²SCAN": 1.18, "HSE06": 1.26, "DD-PBE0": 1.26, "HISS": 1.36, "HSE06, relaxed": 1.26}, "barrier's_range_across_methods": {"eV": 0.18, "percent_of_their_mean": 15}, "zero-point_change_eV": -0.13, "rates": {"100 °C": {"prefactor_THz": 4700.0, "log10_of_the_rate_per_second": {"r²SCAN": -0.2, "HSE06": -1.3, "DD-PBE0": -1.4, "HISS": -2.7, "HSE06, relaxed": -1.3}, "range_in_decades": 2.5, "H's_rate_over_D's": 4.3}, "250 °C": {"prefactor_THz": 1500.0, "log10_of_the_rate_per_second": {"r²SCAN": 3.8, "HSE06": 3.0, "DD-PBE0": 3.0, "HISS": 2.0, "HSE06, relaxed": 3.1}, "range_in_decades": 1.8, "H's_rate_over_D's": 2.6}, "400 °C": {"prefactor_THz": 880.0, "log10_of_the_rate_per_second": {"r²SCAN": 6.1, "HSE06": 5.5, "DD-PBE0": 5.5, "HISS": 4.7, "HSE06, relaxed": 5.5}, "range_in_decades": 1.4, "H's_rate_over_D's": 2.1}}}]}, {"charge": "−1", "start": {"hydrogen_is": "H on metal", "hydrogen": [{"nearest_O_Å": 2.456, "its_metals": "Zn at 1.72 Å (3 O), Zn at 1.83 Å (4 O)", "Bader_charge_e": -0.44}]}, "search": "43 relaxations at neighbouring places, 12 NEBs and 21 saddles", "ionising": "It can give electrons to the conduction band, as it becomes a hydroxyl. In r²SCAN the lowest such way found has its top 0.99 eV over the start. That is only an upper bound, and has no rate, since the band lies well over its true edge at this k-point.", "hops": [{"hop": "H moves among the metals", "saddles_on_the_way": 2, "H_moves_Å": [3.72], "film's_change": {"furthest_move": "Zn by 0.86 Å", "move_over_0.5_Å": "2 Zn and 2 O", "bonds_broken": "3 Zn–O", "bonds_made": "3 Zn–O"}, "saddle": {"its_unstable_mode_moves_most": "H", "hydrogen": [{"nearest_O_Å": 2.18, "its_metals": "Zn at 1.56 Å (3 O), Zn at 2.14 Å (5 O), In at 2.29 Å (6 O)", "Bader_charge_e": -0.41}], "atoms_within_3.5_Å_of_the_moving_H_xyz": "H 0.00 0.00 0.00; Zn 0.05 1.54 0.27; Zn -2.11 -0.29 0.21; O 1.55 -1.53 -0.13; In 0.67 -1.03 -1.93; Zn 0.36 -2.12 1.24; O -1.51 -1.06 -1.69; O -1.77 1.74 -0.59; O -1.53 -2.12 0.78; O 1.27 1.82 1.74; O 0.36 1.09 -2.74; Zn 1.84 0.02 2.55; O -2.33 0.15 2.14; In -1.80 0.89 -2.54; Zn 1.68 2.25 -1.73; O 0.81 -1.51 3.04", "imaginary_wavenumber_cm⁻¹": 121}, "end": {"hydrogen_is": "H on metal", "hydrogen": [{"nearest_O_Å": 2.274, "its_metals": "Zn at 1.61 Å (3 O), Zn at 1.65 Å (3 O)", "Bader_charge_e": -0.42}]}, "end_over_the_start_eV": {"r²SCAN": -0.08, "HSE06": -0.14, "DD-PBE0": -0.14, "HISS": -0.2, "HSE06, relaxed": -0.14}, "barrier_eV": {"r²SCAN": 0.82, "HSE06": 0.81, "DD-PBE0": 0.81, "HISS": 0.85, "HSE06, relaxed": 0.81}, "barrier's_range_across_methods": {"eV": 0.04, "percent_of_their_mean": 5}, "zero-point_change_eV": -0.02, "rates": {"100 °C": {"prefactor_THz": 8.1, "log10_of_the_rate_per_second": {"r²SCAN": 1.9, "HSE06": 2.0, "DD-PBE0": 1.9, "HISS": 1.5, "HSE06, relaxed": 2.0}, "range_in_decades": 0.5, "H's_rate_over_D's": 1.0}, "250 °C": {"prefactor_THz": 8.8, "log10_of_the_rate_per_second": {"r²SCAN": 5.1, "HSE06": 5.2, "DD-PBE0": 5.1, "HISS": 4.8, "HSE06, relaxed": 5.2}, "range_in_decades": 0.4, "H's_rate_over_D's": 1.0}, "400 °C": {"prefactor_THz": 9.4, "log10_of_the_rate_per_second": {"r²SCAN": 6.8, "HSE06": 6.9, "DD-PBE0": 6.9, "HISS": 6.6, "HSE06, relaxed": 6.9}, "range_in_decades": 0.3, "H's_rate_over_D's": 1.0}}}]}], "note_on_the_runs": "A run of rough relaxations has up to four, with the time of all and the steps of the longest.", "run_times": ["rough r²SCAN relaxations of a search, in our DFT code, 14 runs (154 atoms): 229 to 423 s each on 8 vCPUs (AMD EPYC).", "rough r²SCAN relaxations of a search, in our DFT code, 4 runs (154 atoms): 122 to 363 s each on 4 vCPUs (AMD EPYC, Intel Xeon).", "rough r²SCAN bands, with their saddles and descents, in our DFT code, 45 runs (154 atoms): 261 to 1,878 s each on 8 vCPUs (AMD EPYC, Intel Xeon).", "r²SCAN saddle search and single point, in our DFT code, 5 runs (154 atoms): 144 to 446 s each on 8 vCPUs (AMD EPYC, Intel Xeon).", "single points in HSE06, DD-PBE0, HISS, with the search for lower states, in our DFT code, 3 runs (154 atoms): 38 to 54 s each on one H100.", "HSE06 saddle search and single point, in our DFT code, 2 runs (154 atoms): 24 to 29 s each on one H100.", "r²SCAN relaxation and single point, in our DFT code, 4 runs (154 atoms): 144 to 204 s each on 8 vCPUs (AMD EPYC).", "HSE06 relaxation and single point, in our DFT code (154 atoms): 22 s on one H100.", "the whole cell's rough r²SCAN force constants, by finite differences, in our DFT code, 7 runs (154 atoms): 153 to 240 s each on one H100.", "single points in HSE06, DD-PBE0, HISS, with the search for lower states, in our DFT code, 5 runs (154 atoms): 33 to 36 s each on one H200.", "HSE06 relaxation and single point, in our DFT code, 3 runs (154 atoms): 17 to 19 s each on one H200.", "HSE06 saddle search and single point, in our DFT code, 2 runs (154 atoms): 23 to 28 s each on one H200.", "the whole cell's rough r²SCAN force constants, by finite differences, in our DFT code, 4 runs (154 atoms): 133 to 148 s each on one H200.", "single points in r²SCAN, HSE06, DD-PBE0, HISS, with the search for lower states, in our DFT code, 6 runs (154 atoms): 37 to 49 s each on one H100."]}